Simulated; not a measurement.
{"formula": "BaMgNiH4", "space_group": "P2_13", "property": "refractive index and optical absorption", "method": {"name": "r²SCAN by independent particles, moved to HSE06's gap, without excitons, local fields, phonons or spin–orbit coupling", "program": "dft", "known_error": "In our tests on 54 crystals with direct gaps over 1.2 eV, it missed the refractive index measured below the gap by 3% on average, while Abbe numbers were about a quarter too high, and absorption near the edge was often only half the measured."}, "notes": ["The onsets share the error of HSE06's gap. In our tests on eight compounds of Cr, Fe, Co or Ni without moments, HSE06's gap was always wider than the measured one, by 0.5 to 2.3 eV, about as much as it lay above plain r²SCAN's.", "Coordinates of k are in the reciprocal axes of the conventional cell.", "The remaining notes are on the crystal's structure and ground state.", "The gap in r²SCAN is typically 20 to 30% too narrow, by our tests."], "caution": "Some of these results are doubtful; see the notes after them.", "values": {"refractive_index_at_long_wavelengths": 2.45, "electronic_permittivity": 6.02, "refractive_index_at_589_nm": 2.76, "abbe_number": null, "onset_of_direct_absorption_at_1_per_μm_eV": 2.64, "onset_above_band_gap_eV": 0.2, "onset_of_direct_absorption_at_10_per_μm_eV": 2.81, "direct_absorption_at_589_nm_per_μm": 0, "efficiency_of_an_ideal_solar_cell_0.5_μm_thick_by_direct_absorption_percent": 8.9}, "structure": {"cell": {"a": 7.098}, "sites": [["Ba", "4a", 0.3388, 0.3388, 0.3388], ["Mg", "4a", 0.6462, 0.6462, 0.6462], ["Ni", "4a", 0.0739, 0.0739, 0.0739], ["H", "4a", 0.9442, 0.9442, 0.9442], ["H", "12b", 0.0264, 0.5968, 0.2286]], "relaxed_in": "r²SCAN", "starting_structure": "a guess, made by putting other elements into another crystal's structure, and relaxing or resizing it with learned potentials"}, "ground_state": {"method": "r²SCAN", "program": "dft", "energy_above_hull_meV_per_atom": 0, "magnetic_order": "none"}, "notes_on_the_results": {"notes": ["Every transition is moved up by 0.71 eV, which makes the least direct gap 2.64 eV, as in HSE06. The band gap in HSE06 is 2.45 eV, and without phonons nothing is absorbed between the two.", "The transition across r²SCAN's least direct gap, at a point near k = (0.39, 0.21, 0), is weak: its Kane energy 2|p|²/m is 0.08 eV, as a mean over polarisations. No transition at that point up to 3.0 eV higher has a mean Kane energy of 1 eV.", "Up to 10 eV, the mean ε₂, smoothed by 0.1 eV, has peaks of 8.6 at 3.6 eV and 5.5 at 7.4 eV.", "The index rises by 0.4261 from 656 to 486 nm, for an Abbe number of 4.1, which doesn't count, since the crystal absorbs at or near those wavelengths.", "Sunlight (AM1.5G) offers 6.9 mA/cm² above the band gap of 2.45 eV, of which a film 500 nm thick on a mirror, with no reflection at its front, absorbs 4.5 by direct transitions. With only the radiative loss of a perfect absorber with that gap, a film's efficiency would be 8.9%."]}, "run_times": {"this_property": ["HSE06 single point with band energies (28 atoms, 32 k-points, bands at 1 k-point): 98 s on 16 vCPUs (Intel Xeon).", "r²SCAN single point with independent-particle optics (28 atoms, 54 k-points, 203 bands, k·p interpolation between the k-points): 2.1 min on 4 vCPUs (Intel Xeon).", "r²SCAN single point with independent-particle optics (28 atoms, 54 k-points, 1 k-point for the optics, 79 empty bands): 48 s on 4 vCPUs (Intel Xeon).", "Together these used 38 vCPU-minutes."]}}